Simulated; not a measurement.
{"formula": "Sc3Bi", "space_group": "I4/mmm", "property": "plasma frequency and Fermi velocity", "method": {"name": "r²SCAN", "program": "The DFT code and BoltzTraP2 26.3.1", "known_error": "In our tests on 28 metals, its plasma frequencies missed the measured ones by 13% in the median and were mostly too high, most of all in the magnets Fe and FeSn, at 1.7 and 2.6 times the measured."}, "notes": ["BoltzTraP2 interpolated the bands from 180 irreducible k-points. The sums over the Fermi surface are at 300 K, without spin–orbit coupling. The plasma frequency is Drude's, unscreened. All electrons are taken to have one mean free path λ, which isn't calculated. Correlations that make electrons heavier are left out.", "These are the figures of the magnetic order that is given, and can change much with that order.", "The remaining notes are on the crystal's structure and ground state.", "r²SCAN can give a metal moments that are too large, or that the real one lacks, and can choose the wrong order."], "values": {"plasma_frequency_eV": 2.82, "rms_fermi_velocity_1e5_m_per_s": 3.66, "resistivity_times_mean_free_path_1e-16_ohm_m2": 24.6, "lowest_plasma_frequency_eV": 2.07, "highest_plasma_frequency_eV": 3.12, "resistivity_times_mean_free_path_along_best_axis_1e-16_ohm_m2": 20.3, "resistivity_times_mean_free_path_along_worst_axis_1e-16_ohm_m2": 42.8, "spin_polarisation_of_current_percent": 26}, "structure": {"cell": {"a": 4.377, "c": 10.01}, "sites": [["Sc", "2a", 0, 0, 0], ["Sc", "4d", 0, 0.5, 0.25], ["Bi", "2b", 0, 0, 0.5]], "relaxed_in": "r²SCAN", "starting_structure": "a calculated one from the Alexandria database"}, "ground_state": {"method": "r²SCAN", "program": "dft", "energy_above_hull_meV_per_atom": 85, "magnetic_order": "ferromagnetic"}, "notes_on_the_results": {"notes": ["The plasma frequency is 3.12 eV in the ab plane and 2.07 along c, with a root mean square of 2.82.", "The resistivity times λ is 20.3 × 10⁻¹⁶ Ω m² in the ab plane and 42.8 along c, with a harmonic mean of 24.6.", "The mean plasma frequency is 2.23 eV for the majority spin and 1.72 eV for the minority spin, which add in squares. In these sums the two spins have 0.25 and 0.29 states per eV and atom, with root-mean-square velocities of 4.26 and 3.05 × 10⁵ m/s. With one relaxation time, the current's spin polarisation is 26%, in favour of the majority spin."]}, "run_times": {"this_property": ["r²SCAN single point with band energies, 3 runs (4 atoms, 2,304 k-points, spin-polarised): from 10 s (bands at 89 k-points) to 16 s (bands at 320 k-points) on 16 vCPUs, summing to 37 s.", "BoltzTraP2, band interpolation and Boltzmann transport, 2 runs (4 atoms, 9 bands): 5 s (180 irreducible k-points) and 6 s (89 irreducible k-points) on 4 vCPUs (Intel Xeon).", "Together these used 11 vCPU-minutes."]}}